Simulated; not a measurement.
{"formula": "In11Sn", "space_group": "P6/mmm", "property": "orbital make-up of the electronic states", "method": {"name": "r²SCAN, with Löwdin's projections of the states", "program": "our DFT code", "known_error": "In our tests on 61 crystals, our DFT code and VASP agreed within 0.05 eV on a centre and 1 point on a share nine times in ten, but another choice of orbitals often changes a share by 10 to 60% of itself, and typically moves a centre by 0.1 eV, or by 0.3 for an early metal's d and 0.7 for a metal's p."}, "notes": ["Our DFT code projects the states on free atoms' orbitals, made orthogonal by Löwdin's method, and our own script averages over energy, so counts and shares are approximate.", "A shell's centre is the mean energy of the middle 80% of its filled states, over all its element's atoms, and its marks are the means around their 10% and 90% points. Its count includes its share of the bonds, so a formally empty shell has one too.", "Energies are from the Fermi level, and states are counted down to −17 eV. A shell may have gaps between its marks, so its centre is a mean and needn't be a level. Weight in a distant band can pull a mark far out, and the centre too.", "Densities of states are of both spins, and are converged to about 5%, except beside narrow peaks and in dips. Those at the Fermi level are averaged over about 0.1 eV, so beside a steep edge they take in its tail.", "The rest of the states lies in shells that aren't named, such as most elements' outer s, or in no orbital, as between the atoms.", "These states are calculated without spin–orbit coupling, which would split In 5p and Sn 5p.", "The remaining notes are on the crystal's structure and ground state.", "r²SCAN puts grey tin, the reference for Sn, about 0.1 eV per atom too far below white tin, the metal (against the real difference in Mehl et al., arXiv:2010.07168). So a metal's formation energy can be about 0.1 eV too high for each Sn atom, as our fit to measured intermetallics also finds, with a wide scatter. That changes its energy above the hull only where elemental Sn is a competing phase."], "values": {"filled_shells": {"In 5s": {"electrons_per_atom": 1.3, "centre_eV": -4.53, "lower_mark_eV": -8.3, "upper_mark_eV": -1.1}, "In 5p": {"electrons_per_atom": 1.7, "centre_eV": -3.59, "lower_mark_eV": -8.0, "upper_mark_eV": -0.6}, "Sn 5s": {"electrons_per_atom": 1.7, "centre_eV": -6.34, "lower_mark_eV": -9.4, "upper_mark_eV": -2.1}, "Sn 5p": {"electrons_per_atom": 2.2, "centre_eV": -2.86, "lower_mark_eV": -7.4, "upper_mark_eV": -0.4}}, "states_at_the_fermi_level_per_eV_per_atom": 0.46, "mean_states_per_eV_per_atom_in_ranges_from_the_fermi_level": {"−1.5 to 0 eV": 0.45, "−0.3 to 0 eV": 0.43, "0 to 0.3 eV": 0.48, "0 to 1.5 eV": 0.48}, "shares_at_the_fermi_level_percent": {"In 5p": 62, "In 5s": 24, "Sn 5p": 10, "Sn 5s": 2, "the rest": 2}, "states_at_the_fermi_level_per_eV_per_atom_of_its_element": {"In 5s": 0.12, "In 5p": 0.31, "Sn 5s": 0.094, "Sn 5p": 0.54}}, "structure": {"cell": {"a": 10.735, "c": 3.2}, "sites": [["In", "2c", "1/3", "2/3", 0], ["In", "3f", 0.5, 0, 0], ["In", "6m", 0.1695, 0.339, 0.5], ["Sn", "1a", 0, 0, 0]], "relaxed_in": "r²SCAN", "starting_structure": "a calculated one from the Alexandria database"}, "ground_state": {"method": "r²SCAN", "program": "our DFT code", "energy_above_hull_meV_per_atom": 53, "magnetic_order": "none"}, "notes_on_the_results": {"notes": ["Within 1.5 eV of the Fermi level the density of states, per eV and atom and averaged over about 0.1 eV, is highest (0.56) at +1.45 eV. Within 1.5 eV of the Fermi level it is lowest (0.41) at −1.45 eV."]}, "run_times": {"this_property": ["Our DFT code, r²SCAN single point with density of states (12 atoms, 176 k-points, 980-point k-mesh for the density of states): 20 s on 16 vCPUs (AMD EPYC)."]}}